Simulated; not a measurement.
{"formula": "Sr5InGe2", "space_group": "I4/mcm", "property": "surface energy and work function", "of": {"face": "(0 0 1)", "terminations": ["In, with 2 Sr at 1.88 Å beneath it as cut", "2 Sr, with SrGe2 at 2.20 Å beneath it as cut"]}, "method": {"name": "r²SCAN on a slab", "program": "dft", "known_error": "In our r²SCAN tests on four faces of Fe and Ni, work functions were 0.25 to 1.0 eV too low, and Fe's mean surface energy matched measurement; other magnets' are untested."}, "notes": ["The slab was started in the crystal's magnetic order, and no other was tried at the face.", "The surface stress is rough: in our test on one face of a metal, it went from 0.8 to 1.9 N/m with the mesh and the thickness.", "The moments are sizes, for each element's outermost atoms, however deep those lie. Each is within a sphere whose radius is about 0.4 of its atom's shortest bond, so a change in that bond at the face changes the value by that alone.", "The cut breaks 14.5 Sr–In (3.60 to 4.08 Å) and 5.8 Sr–Sr (4.16 Å) bonds per nm², for the two new faces together.", "The slab's two sides differ, so its energy and stress are their means, and any pair of numbers is in the order of the terminations.", "The slab is bare and stoichiometric. A learned potential (PET-OMat) chose its cut and starting positions, from which r²SCAN relaxed it, with its middle held. A reconstruction may have been missed, and no other thickness was tried."], "caution": "The crystal's structure or ground state is in some doubt; see the notes after the results.", "structure": {"cell": {"a": 8.318, "c": 16.331}, "sites": [["Sr", "4c", 0, 0, 0], ["Sr", "16l", 0.1755, 0.6755, 0.1346], ["In", "4a", 0, 0, 0.25], ["Ge", "8h", 0.3881, 0.8881, 0]], "relaxed_in": "r²SCAN", "starting_structure": "a calculated one from the Alexandria database", "slab": {"atoms": 32, "thickness_A": 16.3, "surface_cell": {"a": 8.32, "b": 8.32, "gamma": 90.0}}}, "values": {"mean_surface_energy_J_per_m2": 0.67, "work_function_eV": [3.92, 3.05], "mean_tensile_surface_stress_averaged_over_directions_N_per_m": -0.3, "outer_atoms_move_out_from_slab_middle_A": [{"In": -0.4}, {"Sr": 0.01}], "moment_within_spheres_of_topmost_atoms_μB": [{"In": 0.73}, {"In": 0.28}], "their_moment_within_spheres_in_the_crystal_μB": [{"In": 0.38}, {"In": 0.38}]}, "ground_state": {"method": "r²SCAN", "program": "dft", "energy_above_hull_meV_per_atom": 18, "magnetic_order": "antiferromagnetic"}, "notes_on_the_results": {"notes": ["Another cut of this face gives 0.61 J/m².", "The remaining notes are on the crystal's structure and ground state.", "DFT often gives a metal weak moments that the real one lacks, so this one's may not be real."]}, "run_times": {"this_property": ["The learned potential PET-OMat, first guess at the structure, which DFT may not use (32 atoms): 8 s on 4 vCPUs (AMD EPYC).", "The learned potential PET-OMat, screening and relaxations of candidate slabs, 3 runs (at most 96 atoms): from 59 s (1 face) to 3.5 min (10 faces) on 16 vCPUs, summing to 5.5 min.", "r²SCAN relaxation in a fixed cell, 4 runs (spin-polarised, cell with vacuum): from 57 s (32 atoms, 25 k-points, 5 steps) to 19 min (64 atoms, 10 k-points, 6 steps) on 16 vCPUs, summing to 33 min.", "r²SCAN relaxation in a fixed cell, 3 runs (96 atoms, 8 k-points, spin-polarised, cell with vacuum): from 8.7 min (6 steps) to 18 min (5 steps) on 32 vCPUs (Intel Xeon), summing to 44 min.", "r²SCAN single point, 8 runs (spin-polarised): from 91 s (32 atoms, 189 k-points) to 25 min (96 atoms, 15 k-points, cell with vacuum) on 16 vCPUs, summing to 73 min.", "r²SCAN single point (96 atoms, 15 k-points, spin-polarised, cell with vacuum): 10 min on 32 vCPUs (Intel Xeon).", "Together these used 59 vCPU-hours.", "These runs were for 6 cuts of its faces together."]}}